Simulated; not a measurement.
{"formula": "SrCu4SbP2", "space_group": "P4/mmm", "property": "surface energy and work function", "of": {"face": "(1 0 2)", "termination": "Cu, with P at 0.74 Å beneath it as cut"}, "method": {"name": "r²SCAN on a slab", "program": "dft", "known_error": "In our r²SCAN tests, work functions were 0.2 eV too low on average and up to 0.7 (37 faces of 16 crystals), and five elements' mean surface energies within 21% of measurement; compounds' are untested."}, "notes": ["The surface stress is rough: in our test on one face of a metal, it went from 0.8 to 1.9 N/m with the mesh and the thickness.", "The cut breaks 8.4 Cu–Cu (2.79 Å), 8.4 Sr–P (3.22 Å), 4.2 Cu–P (2.29 Å) and 4.2 Cu–Sb (2.68 Å) bonds per nm², for the two new faces together.", "The slab is bare and stoichiometric. A learned potential (PET-OMat) chose its cut and starting positions, from which r²SCAN relaxed it, with its middle held. A reconstruction may have been missed, and no other thickness was tried.", "The values leave out spin–orbit coupling."], "caution": "Some of these results are doubtful; see the notes after them.", "structure": {"cell": {"a": 3.951, "c": 9.122}, "sites": [["Sr", "1a", 0, 0, 0], ["Cu", "4i", 0, 0.5, 0.3014], ["Sb", "1b", 0, 0, 0.5], ["P", "2h", 0.5, 0.5, 0.1751]], "relaxed_in": "r²SCAN", "starting_structure": "a calculated one from the Alexandria database", "slab": {"atoms": 32, "thickness_A": 11.9, "surface_cell": {"a": 3.95, "b": 12.07, "gamma": 90.0}}}, "values": {"surface_energy_J_per_m2": 0.62, "work_function_eV": 4.26, "tensile_surface_stress_averaged_over_directions_N_per_m": 0.7, "outer_atoms_move_out_from_slab_middle_A": {"Cu": -2.21}}, "ground_state": {"method": "r²SCAN", "program": "dft", "energy_above_hull_meV_per_atom": 33, "magnetic_order": "none"}, "notes_on_the_results": {"notes": ["Relaxing moves Cu atoms by up to 2.2 Å, so the values are of a face that has rearranged, and may no longer end as it was cut."]}, "run_times": {"this_property": ["The learned potential PET-OMat, first guess at the structure, which DFT may not use (8 atoms): 12 s on 4 vCPUs (Intel Xeon).", "The learned potential PET-OMat, screening and relaxations of candidate slabs, 3 runs (at most 112 atoms): from 37 s (1 face) to 11 min (13 faces) on 16 vCPUs (AMD EPYC), summing to 13 min.", "r²SCAN relaxation in a fixed cell, 4 runs (cell with vacuum): from 18 s (32 atoms, 49 k-points, 4 steps) to 82 s (32 atoms, 30 k-points, 15 steps) on 16 vCPUs (AMD EPYC), summing to 3.8 min.", "r²SCAN single point, 6 runs: from 11 s (16 atoms, 800 k-points) to 56 s (48 atoms, 42 k-points, cell with vacuum) on 16 vCPUs (AMD EPYC), summing to 3.0 min.", "r²SCAN single point, 2 runs (8 atoms): 66 s (1,428 k-points) and 97 s (1,540 k-points) on 4 vCPUs (Intel Xeon).", "Together these used 5.5 vCPU-hours.", "These runs were for 4 cuts of its faces together."]}}